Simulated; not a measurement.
{"formula": "MnRhZn2", "space_group": "I4/mmm", "property": "magnetocrystalline anisotropy and orbital moments", "method": {"name": "r²SCAN with spin–orbit coupling, in the projected form, by second variation, summed by tetrahedra", "program": "dft", "known_error": "On 20 ferromagnetic metals in our tests, given their measured structures and orders, it had the measured easy direction for 16 and the anisotropy constant within a factor of two for 10, but another order can reverse its sign. r²SCAN has no unique form for spins that can tilt. On 60 random magnets with small cells, in the DFT code but with smearing, older PAW data and coarser k-meshes, the spin–orbit part in its multicollinear form, which we trust less, differed from the projected form's by a median of 21%, and had the other sign for 6. In the projected form, second variation came within 10% of self-consistent runs for 56 of the 58 of those that had both."}, "notes": ["The anisotropy is for 0 K, and includes the dipolar energy. We haven't tested the orbital moments against measurements.", "The remaining notes are on the crystal's structure and ground state.", "r²SCAN can give a metal moments that are too large, or that the real one lacks, and can choose the wrong order."], "caution": "Some of these results are doubtful; see the notes after them.", "values": {"anisotropy_constant_MJ_per_m3": -0.15, "anisotropy_energy_meV_per_magnetic_atom": -0.051, "easy_plane_at_right_angles_to": "c", "direction_is_clear_of_the_k_point_error": true, "field_that_turns_it_out_of_the_plane_T": 0.41, "spin_magnetisation_T": 0.91, "orbital_moments_μB": {"spins along c": {"Mn": 0.012, "Rh": 0.019}, "spins along a": {"Mn": 0.013, "Rh": 0.027}}}, "structure": {"cell": {"a": 3.809, "c": 7.57}, "sites": [["Mn", "2a", 0, 0, 0], ["Rh", "2b", 0, 0, 0.5], ["Zn", "4d", 0, 0.5, 0.25]], "relaxed_in": "r²SCAN", "starting_structure": "a calculated one from the Alexandria database"}, "ground_state": {"method": "r²SCAN", "program": "dft", "energy_above_hull_meV_per_atom": 0, "magnetic_order": "ferromagnetic"}, "notes_on_the_results": {"notes": ["Spin–orbit coupling is added to the collinear state by second variation. In r²SCAN the spin moments within atomic spheres are Mn 3.95, Rh 0.38, Zn −0.04 μB. The magnetic atoms are taken to be those of Mn.", "The spins lie in the plane at right angles to c. Along c they cost 0.051 meV per magnetic atom more, so K = −0.148 MJ/m³, to within about 0.021 from the k-points and how they are summed.", "In meV per magnetic atom, the energy along a less that along c is made of −0.0255 from spin–orbit coupling in second variation with smearing, +0.0034 from removing the smearing and −0.0287 from the dipolar fields between the atoms (without a sample's shape). Half the change in each element's spin–orbit energy is Mn +0.1586, Rh −0.1998, Zn +0.0244. That splits what two elements cause together equally between them, and would add up to the first part if second order were exact.", "Orbital moments are means over a site's atoms, projected on orthogonalised (Löwdin) atomic orbitals, in second variation, and positive where parallel to the atom's spin.", "As a magnet it has no easy axis, and so no magnetic hardness.", "The elements' parts nearly cancel, so second variation may be far off a self-consistent result.", "The dipolar part is summed over the spin density of the run without spin–orbit coupling. It leaves out each atom's field on itself, taking an atom to be all the points that lie nearest to it. With touching spheres as the atoms, it would be −0.0268 meV per magnetic atom, in place of −0.0287.", "In its projected form, r²SCAN sees the spin density only along the direction that is being tested, so a tilt of the spins away from that direction has no exchange field.", "The finest k-mesh has 23,328 points. The directions' energies are summed on it by tetrahedra, which have no smearing but converge more slowly with the k-mesh. The density, the spin and orbital moments and the elements' shares have a Gaussian smearing of 0.1 eV. The PAW data and the cutoff, of 528 eV, are the defaults of the DFT code."]}, "run_times": {"this_property": ["r²SCAN single point (4 atoms, 864 k-points, spin-polarised): 16 s on 4 vCPUs (Intel Xeon).", "NumPy and SciPy, dipolar sum over the spin density: 2 s on 4 vCPUs (Intel Xeon).", "r²SCAN single point with force-theorem magnetic anisotropy, continued from the converged state, 2 runs (4 atoms, 864 k-points, spin-polarised): 74 s (6,912-point k-mesh for the non-self-consistent bands) and 2.0 min (23,328-point k-mesh for the non-self-consistent bands) on 4 vCPUs (Intel Xeon).", "Together these used 14 vCPU-minutes."]}}